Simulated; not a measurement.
{"material": "amorphous SiO₂/largely crystalline HfO₂ with an oxide layer of 75% V and 25% Sc", "family": "dipole layers between amorphous silica and largely crystalline hafnia", "design": {"dopant": "V", "codopant": "Sc", "share": 25}, "added_cations_1e14_per_cm2": {"Sc": 1.81, "V": 5.44}, "method": "Learned potentials made this structure. NEP89 quenched the two films, and PET-MAD relaxed them, and then, with every mass set to 25 u, melted the middle of the stack at 5000 K, held it at 3200 K for 4.5 ps, cooled it to 1400 K in 9 ps and then to 100 K, and relaxed it. r²SCAN at 500 eV (PAW, Γ point, dipole correction) then relaxed it for up to 12 steps, towards 0.12 eV/Å. Atoms tagged 0 stayed where the potentials put them, and those tagged 2 moved as one body. The undoped stacks' and crystalline oxides' values were calculated beforehand in the DFT code, with the same PAW files. A threshold shift is the vacuum step of a blank, which is the same stack with a layer of HfO₂, less this stack's.", "check_against_measurements": "This method missed its check: for six elements, differences between mean shifts were 0.32 V off, where 0.25 was allowed and predicting no change gives 0.44. That supports a large change's direction, and not its size. The other quantities are unchecked. Measured with Sc alone, in other stacks: −0.05 V for a whole film of its oxide, with fixed charge taken out (Adachi et al., ECS Transactions 11(4), 157, 2007). No measured shift was compared for V.", "limits": "There is no silicon channel, gate metal or fixed charge, and the layer was put at the interface by hand. The potentials have no explicit long-range electrostatics. PET-MAD's energies favour large dipoles more than r²SCAN's do, so it probably exaggerates differences between layers. The slab's free faces can set its gap. The melt's height is fixed by an assumed volume for each oxide, which the added thickness mostly repeats.", "note": "This is one small glass. Its step scatters from glass to glass by 0.6 to 1.2 V, depending on the layer, so only the mean of many is a prediction. A state's shares are as the DFT code divides it among the atoms, and another division would give other shares.", "zero_of_the_shifts": "The blank only adds HfO₂ to HfO₂, which should shift nothing, yet its vacuum step lies 0.26 ± 0.05 V from that of the stack with no layer, for an unknown cause. So the zero of these shifts is unsure by about that much, and those from the blank were mostly more negative than the measured ones. This layer's mean shift is negative from the blank and positive from the stack with no layer, so the calculation doesn't show which way it moves a threshold.", "threshold_shift_of_all_cells_V": {"mean": -0.127, "standard_error": 0.072, "cells": 121, "mean_from_the_stack_with_no_layer": 0.141}, "r2SCAN": {"vacuum_step_hafnia_less_silica_eV": -1.886, "slab_gap_eV": 2.362, "highest_filled_state_shares": {"O": 0.95, "Si": 0.05, "Hf": 0.0, "V": 0.0, "Sc": 0.0}, "lowest_empty_state_shares": {"O": 0.27, "Si": 0.0, "Hf": 0.01, "V": 0.71, "Sc": 0.0}, "threshold_shift_V": 0.491, "largest_force_left_eV_per_angstrom": 0.087, "dopants": {"Sc": {"effective_coordination_number": 5.8, "oxygen_bond_angstrom": 2.134, "share_of_its_oxygens_on_Si": 0.31, "share_of_its_oxygens_on_Hf": 0.46}, "V": {"effective_coordination_number": 3.87, "oxygen_bond_angstrom": 1.727, "share_of_its_oxygens_on_Si": 0.25, "share_of_its_oxygens_on_Hf": 0.46}}, "Si_O_Si_bridges": 43, "oxygens_on_one_Si": 10, "O_O_bonds": 0}, "structure_from_the_learned_potentials": {"cell_angstrom": [10.5, 10.5, 30.0], "elements": "O O Si O Si O O O O O Si Si O O O O O O O Si O O Si O O O O O Si O O O O Si O Si O Si O O Si O O O Si O O O Si O Si Si Si Si Si O O O O O O O O O Si Si Si Si O Si O Si O O O Hf O O O O O O O Hf Hf O O O O O Hf Hf O O O O O O Hf Hf O O Hf O Hf O O Hf Hf O Hf Hf O O Hf O Hf O O Hf O O O O O O Hf O Hf O O Hf O O O Hf O Hf Hf O O Hf Hf O O V V O O O O O O Sc O O V O V O O O Sc O O O O V V O", "tags": "11101100100001111100010011001010101110101001101101000000001100000111111121221212111222211121221111211111122112211222122221212222112211121122211211111111111111111111111111", "positions_angstrom": [[0.363, 3.134, 12.139], [10.268, 4.914, 9.819], [2.294, 0.464, 9.682], [2.556, 7.418, 8.928], [3.228, 3.249, 13.622], [9.259, 3.314, 16.404], [2.048, 0.667, 8.101], [3.734, 3.728, 6.168], [1.61, 9.556, 10.049], [0.396, 8.59, 7.884], [4.088, 7.032, 8.578], [5.14, 9.681, 7.049], [4.251, 5.845, 7.49], [2.271, 4.581, 13.596], [5.606, 7.013, 14.808], [9.051, 2.064, 13.904], [0.27, 7.399, 10.26], [1.16, 4.68, 15.741], [7.866, 5.01, 7.778], [4.957, 4.532, 6.852], [5.914, 10.472, 8.25], [8.255, 10.49, 9.476], [1.022, 4.642, 8.741], [4.654, 8.32, 7.788], [6.32, 1.496, 10.555], [6.069, 9.424, 10.425], [7.579, 8.41, 8.079], [7.849, 2.363, 8.518], [9.304, 2.747, 12.427], [9.134, 9.117, 6.007], [1.462, 1.651, 10.35], [1.551, 3.405, 7.829], [7.271, 4.151, 10.135], [1.189, 8.236, 9.232], [6.459, 9.522, 14.007], [10.144, 6.101, 11.0], [6.004, 7.775, 12.246], [7.139, 3.821, 8.598], [3.845, 9.53, 14.504], [9.204, 5.132, 5.636], [1.684, 3.021, 11.165], [6.347, 9.361, 5.973], [3.873, 10.435, 6.376], [2.032, 4.234, 10.086], [6.476, 7.936, 13.759], [7.524, 7.031, 5.892], [6.088, 5.34, 11.937], [3.852, 0.45, 10.117], [2.306, 0.413, 6.517], [2.962, 2.686, 12.136], [7.704, 5.474, 6.23], [7.001, 9.549, 9.074], [0.225, 5.644, 6.023], [2.143, 3.384, 6.288], [7.676, 8.526, 6.454], [5.615, 3.677, 8.069], [6.231, 4.824, 5.823], [2.024, 1.841, 5.784], [4.903, 6.723, 9.946], [8.849, 1.879, 11.137], [0.423, 7.21, 5.567], [0.58, 5.734, 7.617], [1.295, 9.807, 5.852], [1.266, 4.502, 5.458], [0.193, 8.676, 6.292], [5.116, 6.59, 11.566], [7.568, 4.989, 11.461], [7.839, 1.497, 9.937], [8.52, 6.268, 11.15], [5.269, 0.302, 10.895], [4.908, 0.413, 12.489], [5.125, 10.426, 14.01], [9.17, 6.937, 22.707], [0.592, 2.589, 17.888], [7.42, 9.689, 24.48], [5.673, 8.4, 24.101], [5.908, 7.731, 18.792], [2.174, 4.417, 22.517], [3.807, 7.662, 16.83], [3.924, 2.007, 24.539], [7.253, 0.463, 20.893], [1.182, 10.414, 18.526], [3.585, 8.379, 20.163], [9.176, 3.158, 24.105], [0.422, 0.573, 23.006], [5.678, 4.408, 22.52], [0.426, 2.007, 24.534], [1.045, 8.377, 19.929], [0.31, 0.201, 20.96], [7.449, 5.644, 20.861], [9.171, 8.401, 24.099], [7.758, 6.916, 19.157], [3.917, 9.691, 24.475], [7.421, 7.249, 24.527], [4.274, 0.337, 20.753], [7.656, 6.761, 16.926], [3.152, 2.38, 14.979], [2.162, 1.634, 19.919], [7.422, 5.818, 23.001], [8.913, 9.868, 20.398], [5.404, 2.127, 17.736], [9.172, 5.231, 18.877], [5.541, 9.081, 20.307], [9.258, 0.943, 19.075], [2.254, 10.016, 20.323], [3.919, 7.251, 24.527], [3.922, 4.446, 24.472], [2.222, 3.55, 20.524], [8.919, 4.054, 20.418], [0.418, 9.692, 24.471], [3.92, 5.82, 23.001], [5.524, 6.642, 16.973], [6.061, 10.377, 18.767], [7.426, 2.005, 24.542], [3.922, 0.573, 23.013], [0.424, 4.448, 24.468], [5.568, 4.724, 20.323], [5.676, 9.659, 22.522], [2.173, 6.939, 22.703], [5.676, 3.155, 24.107], [2.175, 1.687, 22.718], [4.55, 5.004, 16.311], [5.672, 6.933, 22.71], [7.451, 8.332, 20.68], [2.169, 9.663, 22.517], [9.174, 4.412, 22.517], [2.175, 3.159, 24.103], [5.675, 1.684, 22.725], [5.71, 1.67, 19.728], [7.086, 3.141, 20.174], [9.173, 1.687, 22.721], [7.424, 0.57, 23.014], [3.999, 10.364, 17.131], [3.784, 6.478, 12.41], [9.779, 6.008, 15.247], [2.171, 8.403, 24.096], [6.093, 5.344, 18.55], [4.889, 3.054, 15.885], [0.421, 5.822, 22.995], [7.426, 4.445, 24.475], [9.166, 9.662, 22.52], [2.069, 6.638, 19.86], [0.42, 8.597, 17.85], [0.422, 7.252, 24.523], [6.287, 9.162, 16.546], [0.964, 5.619, 14.26], [8.738, 7.239, 15.606], [9.098, 8.494, 18.834], [4.669, 3.964, 13.904], [0.14, 2.997, 20.412], [8.027, 7.538, 14.048], [6.875, 3.303, 15.394], [2.097, 4.659, 18.936], [0.467, 4.701, 17.545], [9.627, 8.514, 16.204], [1.652, 9.213, 16.314], [3.318, 9.195, 16.173], [3.796, 5.66, 20.832], [0.408, 1.497, 19.09], [0.236, 5.91, 12.522], [8.364, 4.064, 12.513], [7.696, 0.956, 16.545], [3.885, 5.898, 14.262], [0.685, 5.682, 20.925], [1.954, 6.879, 14.569], [4.341, 3.104, 20.28], [1.09, 6.74, 17.994], [8.28, 2.387, 15.528], [6.122, 0.218, 16.929], [5.437, 1.002, 15.215]]}, "structure_after_r2SCAN": {"cell_angstrom": [10.5, 10.5, 30.0], "elements": "O O Si O Si O O O O O Si Si O O O O O O O Si O O Si O O O O O Si O O O O Si O Si O Si O O Si O O O Si O O O Si O Si Si Si Si Si O O O O O O O O O Si Si Si Si O Si O Si O O O Hf O O O O O O O Hf Hf O O O O O Hf Hf O O O O O O Hf Hf O O Hf O Hf O O Hf Hf O Hf Hf O O Hf O Hf O O Hf O O O O O O Hf O Hf O O Hf O O O Hf O Hf Hf O O Hf Hf O O V V O O O O O O Sc O O V O V O O O Sc O O O O V V O", "tags": "11101100100001111100010011001010101110101001101101000000001100000111111121221212111222211121221111211111122112211222122221212222112211121122211211111111111111111111111111", "positions_angstrom": [[0.389, 3.212, 12.094], [10.25, 4.888, 9.804], [2.262, 0.475, 9.672], [2.556, 7.418, 8.928], [3.257, 3.407, 13.464], [9.173, 3.63, 16.264], [2.048, 0.667, 8.101], [3.734, 3.728, 6.168], [1.608, 9.557, 10.058], [0.396, 8.59, 7.884], [4.088, 7.032, 8.578], [5.14, 9.681, 7.049], [4.251, 5.845, 7.49], [2.379, 4.788, 13.286], [5.702, 7.232, 14.615], [9.114, 2.16, 13.852], [0.251, 7.4, 10.225], [1.068, 4.61, 15.353], [7.866, 5.01, 7.778], [4.957, 4.532, 6.852], [5.914, 10.472, 8.25], [8.254, 10.482, 9.499], [1.022, 4.642, 8.741], [4.654, 8.32, 7.788], [6.331, 1.545, 10.496], [6.023, 9.473, 10.394], [7.579, 8.41, 8.079], [7.849, 2.363, 8.518], [9.336, 2.818, 12.369], [9.134, 9.117, 6.007], [1.418, 1.673, 10.319], [1.551, 3.405, 7.829], [7.238, 4.153, 10.134], [1.189, 8.236, 9.232], [6.582, 9.692, 13.796], [10.092, 6.113, 10.922], [6.258, 7.831, 12.058], [7.139, 3.821, 8.598], [3.995, 9.622, 14.365], [9.204, 5.132, 5.636], [1.689, 3.045, 11.108], [6.347, 9.361, 5.973], [3.873, 10.435, 6.376], [2.042, 4.281, 10.062], [6.624, 8.099, 13.571], [7.524, 7.031, 5.892], [6.077, 5.408, 11.915], [3.828, 0.512, 10.054], [2.306, 0.413, 6.517], [2.97, 2.695, 12.057], [7.704, 5.474, 6.23], [7.001, 9.549, 9.074], [0.225, 5.644, 6.023], [2.143, 3.384, 6.288], [7.676, 8.526, 6.454], [5.615, 3.677, 8.069], [6.231, 4.824, 5.823], [2.024, 1.841, 5.784], [5.009, 6.737, 9.863], [8.87, 1.918, 11.11], [0.423, 7.21, 5.567], [0.58, 5.734, 7.617], [1.295, 9.807, 5.852], [1.266, 4.502, 5.458], [0.193, 8.676, 6.292], [5.231, 6.722, 11.467], [7.546, 5.025, 11.425], [7.86, 1.505, 9.922], [8.48, 6.299, 11.055], [5.252, 0.377, 10.798], [4.901, 0.551, 12.378], [5.227, 10.57, 13.859], [9.234, 7.381, 22.337], [0.645, 3.068, 17.577], [7.484, 10.133, 24.11], [5.737, 8.844, 23.731], [5.941, 7.964, 18.616], [2.239, 4.861, 22.147], [3.814, 7.902, 16.754], [3.988, 2.451, 24.169], [7.34, 0.928, 20.563], [1.196, 10.878, 18.136], [3.622, 8.788, 19.849], [9.24, 3.602, 23.735], [0.486, 1.017, 22.636], [5.742, 4.852, 22.15], [0.49, 2.451, 24.164], [1.13, 8.832, 19.526], [0.381, 0.653, 20.588], [7.519, 6.05, 20.514], [9.235, 8.845, 23.729], [7.865, 7.346, 18.873], [3.982, 10.135, 24.105], [7.486, 7.693, 24.157], [4.322, 0.743, 20.426], [7.72, 7.191, 16.701], [3.15, 2.637, 14.875], [2.241, 2.078, 19.523], [7.486, 6.262, 22.631], [8.972, 10.33, 20.039], [5.454, 2.397, 17.486], [9.239, 5.634, 18.556], [5.57, 9.417, 20.036], [9.292, 1.448, 18.763], [2.308, 10.47, 19.936], [3.983, 7.695, 24.157], [3.986, 4.89, 24.103], [2.305, 4.001, 20.136], [8.972, 4.429, 20.065], [0.482, 10.136, 24.101], [3.984, 6.264, 22.631], [5.571, 6.928, 16.734], [6.129, 10.686, 18.537], [7.49, 2.449, 24.172], [3.987, 1.017, 22.643], [0.488, 4.892, 24.098], [5.633, 5.131, 19.96], [5.74, 10.103, 22.152], [2.237, 7.383, 22.333], [5.74, 3.599, 23.737], [2.239, 2.131, 22.349], [4.571, 5.28, 16.05], [5.736, 7.377, 22.34], [7.531, 8.776, 20.375], [2.234, 10.107, 22.147], [9.238, 4.856, 22.147], [2.239, 3.603, 23.733], [5.739, 2.128, 22.356], [5.775, 2.043, 19.456], [7.138, 3.546, 19.854], [9.237, 2.131, 22.351], [7.488, 1.014, 22.644], [4.004, 10.641, 16.972], [3.885, 6.829, 12.281], [10.014, 6.379, 15.386], [2.235, 8.847, 23.726], [6.197, 5.596, 18.166], [4.912, 3.314, 15.688], [0.485, 6.266, 22.625], [7.491, 4.889, 24.105], [9.23, 10.106, 22.15], [2.14, 7.074, 19.458], [0.456, 9.041, 17.497], [0.487, 7.696, 24.153], [6.234, 9.399, 16.344], [1.043, 5.721, 14.059], [8.863, 7.581, 15.433], [9.154, 8.942, 18.518], [4.708, 4.108, 13.696], [0.23, 3.443, 20.097], [8.176, 7.672, 13.853], [6.876, 3.504, 15.13], [2.154, 5.094, 18.543], [0.438, 5.172, 17.162], [9.611, 8.992, 15.902], [1.738, 9.498, 15.976], [3.4, 9.424, 16.008], [3.852, 6.064, 20.451], [0.463, 1.956, 18.748], [0.166, 5.972, 12.458], [8.386, 4.129, 12.464], [7.707, 1.179, 16.362], [3.953, 6.074, 14.06], [0.776, 6.156, 20.557], [2.05, 6.956, 14.484], [4.414, 3.512, 19.949], [1.076, 7.16, 17.641], [8.28, 2.622, 15.386], [6.127, 0.47, 16.715], [5.471, 1.201, 15.012]]}, "run_times": ["melt and quench of 2 cells with the learned potential PET-MAD, 64 runs (170 atoms): 3,135 to 6,532 s each on 4 vCPUs (AMD EPYC).", "r²SCAN relaxation, 127 runs (170 atoms): 95 to 1,466 s each on 16 vCPUs (AMD EPYC, Intel Xeon).", "HSE06 single point, 4 runs (170 atoms): 606 to 835 s each on 16 vCPUs (AMD EPYC)."]}